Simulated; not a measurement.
{"reaction": "[Pt(HSO₄)(H₂O)₃]⁺ ⇌ [Pt(SO₄)(H₂O)₃] + H⁺", "what": "Loss of a proton from Pt(II) with 1 × sulfate, at a net charge of +1", "ligand": {"name": "sulfate", "as_a_neutral_molecule": "H₂SO₄", "SMILES_without_its_movable_protons,_and_with_its_donors_numbered": "[O-:1]S([O-:2])(=[O:3])=[O:4]"}, "about": "An equilibrium in water at 25 °C and infinite dilution, of the sort that decides what wet etches, cleans and polishes dissolve and keep in solution. A complex here has one central atom, and is given in its lowest form found, with whatever number of bound waters that has. Ions and ligands are crossed to fill series, so many of these species would really precipitate, polymerise or react further, or form too slowly to be seen, and none of that is considered.", "series": ["Loss of a proton from M(II) with 1 × sulfate, at a net charge of +1", "Loss of a proton from Pt(II) with 1 × L, at a net charge of +1", "Loss of a proton from Pt(II) with n × sulfate, at a net charge of +3 − 2n", "Loss of a proton from Pt(II) with 1 × sulfate, at a net charge of q"], "method": {"solvent": "There are two models of the water, both inside a continuum. The fuller one gives each solute 12 explicit outer waters, beyond any that are bound to its centre. The other has no outer waters. The continuum has no hydrogen bonds, and hydrates small or highly charged ions too weakly, so without outer waters a reaction that neutralises charge is often too favourable by many powers of ten.", "structures": "The learned potential OrbMol-v2, with a cheap continuum and corrections from DFT, searched the number of bound waters, the donors, the protons' places, the shape and the conformation. The lowest forms were then relaxed in B3LYP-D4 by PySCF, in C-PCM water with SMD's radii, with def2-SVP on H to F, def2-TZVP on heavier atoms (less the main groups' f functions), and diffuse functions on N, chalcogens and halogens. They were ranked by their free energy in ωB97M-V, the main method, less 8 kJ/mol for each bound water, which is our estimate of its gain from outer waters. The lowest was given outer waters, as were any close second and any likely form with one or two more bound waters, which may last only among outer ones. The lowest of those was then taken, by that method and the potential's vibrations, or by DFT's own where those were in doubt. It's used in every method. The model with no outer waters uses the form from which that cluster was begun, which needn't be its own lowest. Except under its clusters, a species is described below as it is with no outer waters.", "outer_waters": "The learned potential searched about 250 arrangements of the outer waters on that form, and B3LYP-D4 relaxed the whole of the likeliest cluster in which the solute keeps its protons and ligands. Its vibrations are from one-sided differences of DFT's forces, less the potential's estimate of their anharmonic error. A solute X has the chemical potential of X(H₂O)₁₂, less that of (H₂O)₁₂ at a twelfth of the liquid's concentration. One minimum so stands for the liquid's many arrangements. Bound waters may come off as it relaxes, which leaves more than 12 outer ones, and those further ones are subtracted at water's own chemical potential. The solute's conformation isn't searched again among the waters, so it may keep an inner hydrogen bond that they would really open. A free ligand, or an ion with only water's ligands, usually has the mean of two or three independent searches. Any CCSD(T) value with outer waters is ωB97M-V's, plus what CCSD(T) changes in the reaction without them, in which each proton is for this counted as H₃O⁺ less H₂O. There is none if a species has another form among the waters.", "free_energies": "All methods share the terms for nuclear motion: a rigid rotor with B3LYP-D4's unscaled harmonic vibrations, from differences of its forces, with Grimme's free-rotor entropy for modes under about 100 cm⁻¹. Small imaginary wavenumbers, which waters' nearly free turns often give, count as real. The terms include the spin's multiplicity and the symmetry number, which for a complex and its clusters is that of its donors on the nearest ideal polyhedron, halved if it's chiral and its ligand isn't. A linear complex has the whole molecule's, if that is larger. Other forms, conformers and orbital degeneracy aren't counted. Solutes are at 1 mol/L, and water is the pure liquid.", "energies": "Final energies are single points by PySCF, in the def2-TZVPD basis with density fitting, in SMD's continuum of water at 25 °C, with SMD18's radii for Br and I and at least 2 Å for each metal. Elements past Kr have def2's scalar-relativistic core potentials, and there is no other relativity, no spin–orbit coupling and no counterpoise correction. The second continuum is C-PCM, with 1.2 times the van der Waals radii (1.32 Å for H, and at least 2.4 Å for metals) and no surface tensions. The values in a vacuum are on the same structures. There most ions with two or more negative charges don't bind their last electrons, which only the basis holds in. CCSD(T) is a composite estimate of its basis limit in a vacuum, with ωB97M-V's solvation energy added: Hartree–Fock in quadruple zeta, MP2's correlation extrapolated from triple and quadruple zeta (both by PySCF), and Psi4's DLPNO-CCSD(T) less its local MP2 in triple zeta, with its normal cut-offs, but for a tight one on pairs and looser ones on triples. The bases are jun-cc-pV(n+d)Z for H, B to F and Al to Cl, cc-pwCVnZ for the d block, and aug-cc-pwCVnZ less its highest diffuse shell for the heavier p block, with core potentials from Cu on. The d block's outer cores and the heavier p block's d shells are correlated, and other cores are frozen. On 14 small reactions of ours, the local approximation was 0.014 eV (0.6% of their mean size) from canonical CCSD(T) on average, and at most 0.04 eV (3%), and bound every complex a little too weakly.", "water": "With outer waters, a water molecule's chemical potential is the step from (H₂O)₁₂ to (H₂O)₁₃, by the means of about 16 searches of each. Without them, it's that of one molecule in the continuum, at 55.34 mol/L.", "protons": "With outer waters, the proton's chemical potential is calculated, as the step from (H₂O)₁₂ to H⁺(H₂O)₁₂. Without them it isn't calculated: its hydration free energy is −1112.5 kJ/mol, which Tissandier and colleagues derived from measurements (as given by Kelly, Cramer and Truhlar, J. Phys. Chem. B 111, 408).", "properties": "Charges, spins and Wiberg's bond orders are of ωB97M-V's orbitals in SMD, in intrinsic atomic orbitals that are built on the free atoms' Hartree–Fock orbitals. The frontier levels are that calculation's too, where the lowest empty one is often a diffuse state, and the dipole is about the centre of mass.", "tests": "Of 464 species that were searched again with twice the starts, 13 came out over 14 kJ/mol lower with outer waters, which is 2.5 powers of ten in a constant, and 13 as much higher. The largest fall was 25 kJ/mol. Of 925 searches of outer waters on ions that had several, 1 ended over 25 kJ/mol above their middle one, or the lower of two. Such a stray is left out, but wouldn't be noticed in a complex with a ligand, which nearly always has only one. In 189 reactions with no outer waters, ωB97M-V/def2-QZVPPD was 2.9 kJ/mol from the main method on average (4.2% of their free energies' mean size). In 189 reactions with no outer waters, ωB97M-V by Psi4 was 0.9 kJ/mol from the main method on average (1.3% of their free energies' mean size).", "runs": "The runs below include those on rival forms, whose warnings needn't apply to the forms that are used."}, "results": [{"model": "with 12 outer waters", "equation": "[Pt(HSO₄)(H₂O)₃]⁺ ⇌ [Pt(SO₄)(H₂O)₃] + H⁺", "known_error": "Against 183 pKa values of complexes and oxoacids that were measured, or follow from measured constants, ωB97M-V's values with 12 outer waters were 1.6 powers of ten off on average (26% of their mean size), with a mean error of −0.3. The other methods' average misses were: PBE0-D3(BJ) 2.2, r²SCAN-D4 2.6, CCSD(T) 2.1 (on 81). Between like-charged cases that differ only in the ion or the ligand, the 1548 changes were off by 55% of their measured mean size, and 90% of the 1221 of a power of ten or more had the right sign. Within one oxidation state, the 563 changes were off by 80% of their measured mean size, and 85% of the 362 of a power of ten or more had the right sign. The check of ωB97M-V, whose marks were 2 powers of ten, 50% and 85%, was missed. For the 50 with this case's charges, the mean error was −0.1, with a standard deviation of 2.5. Too few have this ion or this ligand to give an error for those.", "scatter": "Independent searches of one solute's outer waters scatter by about 6 kJ/mol, which here is a standard deviation of about 1.4 in the value.", "pKa": {"ωB97M-V": -4.8, "PBE0-D3(BJ)": -5.2, "r²SCAN-D4": -5.1, "CCSD(T)": -4.9}, "agreement": "The 4 methods agree in sign, and span 0.4, or 8% of ωB97M-V's value. They share the structures and the model of the water, whose errors aren't in that spread."}, {"model": "with no outer waters", "equation": "[Pt(HSO₄)(H₂O)₃]⁺ ⇌ [Pt(SO₄)(H₂O)₃] + H⁺", "known_error": "Against 184 pKa values of complexes and oxoacids that were measured, or follow from measured constants, ωB97M-V's values with no outer waters were 3.7 powers of ten off on average (61% of their mean size), with a mean error of −1.6. The other methods' average misses were: PBE0-D3(BJ) 3.7, r²SCAN-D4 3.6, LC-ωPBE-D3(BJ) 3.8, CCSD(T) 4.3 (on 98). Between like-charged cases that differ only in the ion or the ligand, the 1583 changes were off by 91% of their measured mean size, and 87% of the 1256 of a power of ten or more had the right sign. Within one oxidation state, the 564 changes were off by 118% of their measured mean size, and 85% of the 363 of a power of ten or more had the right sign. The check of ωB97M-V, whose marks were 2 powers of ten, 50% and 85%, was missed. For the 50 with this case's charges, the mean error was −2.6, with a standard deviation of 3.1. Too few have this ion or this ligand to give an error for those.", "pKa": {"ωB97M-V": -8.2, "PBE0-D3(BJ)": -6.1, "r²SCAN-D4": -7.4, "LC-ωPBE-D3(BJ)": -5.8, "CCSD(T)": -6.6}, "agreement": "The 5 methods agree in sign, and span 2.4, or 29% of ωB97M-V's value. They share the structures and the model of the water, whose errors aren't in that spread.", "in_another_continuum": {"ωB97M-V in C-PCM": -8.9}}], "free_energy's_parts_kJ_per_mol": {"ωB97M-V energy in a vacuum": 970.3, "ωB97M-V SMD solvation": 143.9, "the protons' cited hydration": -1112.5, "B3LYP-D4 nuclear motion, with spin and symmetry": -48.3, "total with no outer waters": -46.6, "ωB97M-V change to the model with outer waters": 19.3, "total with 12 outer waters": -27.4}, "species": [{"species": "[Pt(HSO₄)(H₂O)₃]⁺", "spin": "singlet", "spins_tried": ["singlet"], "coordination_number": 4, "shape": "square planar", "opposite_each_other": ["H₂O and H₂O", "H₂O and sulfuryl O of HSO₄"], "bonds_to_the_centre": [{"donor": "sulfuryl O of HSO₄", "B3LYP-D4_lengths_Å": [2.033], "ωB97M-V_bond_orders": [0.4]}, {"donor": "H₂O", "B3LYP-D4_lengths_Å": [2.04, 2.044, 2.045], "ωB97M-V_bond_orders": [0.39, 0.37, 0.36]}], "ωB97M-V_charges_e": {"Pt": 0.96, "HSO₄": -0.66, "H₂O, on average": 0.23}, "the_ligands'_movable_protons_are_on": {"sulfuryl O": 1}, "most_positive_proton": {"on": "O", "ωB97M-V_charge_e": 0.459, "B3LYP-D4_bond_length_Å": 0.976}, "ωB97M-V_levels_eV": {"highest filled": -10.216, "lowest empty": 0.097}, "ωB97M-V_dipole_D": 21.37, "ωB97M-V_SMD_solvation_energy_kJ_per_mol": -452.8, "CCSD_T1_diagnostic": 0.0162, "B3LYP-D4_zero_point_energy_kJ_per_mol": 279.7, "symmetry_number": 2, "searched": {"relaxations by the learned potential": 220, "constitutions ranked by DFT": 9, "forms that DFT began to relax": 9}, "B3LYP-D4_harmonic_wavenumbers_cm⁻¹": "48i 37 68 89 126 160 167 190 203 242 247 313 327 412 449 477 478 495 545 573 633 656 676 770 796 829 832 945 960 1125 1141 1311 1585 1592 1594 3405 3668 3683 3689 3723 3751 3755", "B3LYP-D4_atoms_Å": "Pt 0.000 0.000 0.000; O 0.519 -0.841 1.776; S 0.752 -0.039 3.038; O 1.605 1.102 2.766; O -0.675 0.517 3.466; O 1.128 -0.917 4.103; O -0.512 0.793 -1.814; O 1.554 1.318 0.078; O -1.516 -1.370 -0.066; H 1.772 1.498 1.027; H -0.998 1.209 2.854; H -1.473 0.933 -1.910; H -0.246 0.218 -2.557; H 1.334 2.176 -0.330; H -1.746 -1.643 -0.975; H -2.339 -1.024 0.328", "its_clusters_with_outer_waters": [{"hydrogen_bonds_given_to_the_outer_waters": 6, "hydrogen_bonds_taken_from_them": 3, "ωB97M-V_charge_on_them_e": 0.56, "B3LYP-D4_bonds_to_the_centre_Å": {"sulfuryl O of HSO₄": [2.042], "H₂O": [2.043, 2.045, 2.046]}, "ωB97M-V_chemical_potential_less_that_with_no_outer_waters_kJ_per_mol": -52.0}], "the_first_cluster's_B3LYP-D4_atoms_Å": "Pt 0.000 0.000 0.000; O 1.956 -0.298 0.503; S 2.624 0.515 1.600; O 2.481 1.938 1.320; O 1.852 0.206 2.919; O 3.962 0.026 1.787; O -1.977 0.240 -0.469; O 0.329 1.991 -0.314; O -0.320 -2.008 0.221; H 1.082 2.282 0.252; H 0.922 0.671 2.979; H -2.493 -0.412 0.077; H -2.094 -0.005 -1.442; H -0.498 2.530 -0.070; H -0.396 -2.380 -0.725; H -1.227 -2.117 0.630; O -0.982 3.709 4.398; H -1.465 3.575 5.228; H -0.768 2.803 4.075; O -0.539 -2.680 -2.272; H -1.095 -3.448 -2.474; H -1.021 -1.899 -2.634; O -0.002 -2.481 4.407; H 0.494 -2.783 3.604; H -0.301 -3.294 4.843; O -1.955 3.087 0.133; H -2.186 3.605 0.954; H -2.427 2.237 0.181; O -0.446 1.300 3.118; H -0.733 1.612 2.243; H -1.068 0.549 3.337; O -1.974 -0.837 3.651; H -2.611 -0.748 4.376; H -1.283 -1.486 3.969; O -0.355 1.887 -3.266; H -0.998 2.616 -3.079; H 0.174 1.844 -2.450; O -2.103 3.890 -2.518; H -3.010 3.780 -2.840; H -2.146 3.681 -1.556; O -2.517 4.571 2.295; H -3.450 4.518 2.553; H -2.009 4.282 3.096; O -2.761 -1.692 1.221; H -2.601 -1.414 2.162; H -3.509 -2.308 1.223; O 1.364 -3.194 2.148; H 0.837 -2.830 1.406; H 1.380 -4.152 1.999; O -1.847 -0.334 -3.006; H -2.610 -0.309 -3.604; H -1.291 0.469 -3.220"}, {"species": "[Pt(SO₄)(H₂O)₃]", "spin": "singlet", "spins_tried": ["singlet"], "coordination_number": 4, "shape": "square planar", "opposite_each_other": ["H₂O and H₂O", "H₂O and sulfuryl O of SO₄"], "bonds_to_the_centre": [{"donor": "sulfuryl O of SO₄", "B3LYP-D4_lengths_Å": [2.007], "ωB97M-V_bond_orders": [0.46]}, {"donor": "H₂O", "B3LYP-D4_lengths_Å": [2.039, 2.054, 2.072], "ωB97M-V_bond_orders": [0.4, 0.35, 0.32]}], "ωB97M-V_charges_e": {"Pt": 0.93, "SO₄": -1.53, "H₂O, on average": 0.2}, "most_positive_proton": {"on": "O", "ωB97M-V_charge_e": 0.455, "B3LYP-D4_bond_length_Å": 0.976}, "ωB97M-V_levels_eV": {"highest filled": -9.702, "lowest empty": 0.465}, "ωB97M-V_dipole_D": 25.55, "ωB97M-V_SMD_solvation_energy_kJ_per_mol": -308.9, "CCSD_T1_diagnostic": 0.0175, "B3LYP-D4_zero_point_energy_kJ_per_mol": 248.2, "symmetry_number": 2, "searched": {"relaxations by the learned potential": 660, "constitutions ranked by DFT": 29, "forms that DFT began to relax": 10}, "other_forms": [{"form": "[Pt(SO₄)(H₂O)₂]", "spin": "singlet", "shape": "square planar", "donors": {"sulfuryl O of SO₄": 2, "H₂O": 2}, "free_energy_above_it_with_no_outer_waters_kJ_per_mol": {"ωB97M-V": 8.9, "PBE0-D3(BJ)": 10.1, "r²SCAN-D4": 10.3, "LC-ωPBE-D3(BJ)": 10.7}}], "B3LYP-D4_harmonic_wavenumbers_cm⁻¹": "81i 34 57 71 133 156 166 190 207 282 289 427 442 449 466 491 499 562 596 645 652 665 799 807 831 846 978 1072 1148 1179 1588 1591 1594 2871 3683 3700 3736 3750 3767", "B3LYP-D4_atoms_Å": "Pt 0.000 0.000 0.000; O 1.280 -1.544 -0.077; S 2.481 -1.630 0.924; O 1.950 -1.765 2.279; O 3.254 -2.784 0.482; O 3.245 -0.360 0.770; O 1.525 1.353 -0.045; O -1.341 1.580 0.018; O -1.537 -1.356 0.138; H -2.158 1.379 0.511; H -2.082 -1.383 -0.670; H 1.696 1.666 -0.952; H -1.628 1.829 -0.880; H -1.198 -2.263 0.259; H 2.343 0.826 0.249", "its_clusters_with_outer_waters": [{"hydrogen_bonds_given_to_the_outer_waters": 5, "hydrogen_bonds_taken_from_them": 6, "ωB97M-V_charge_on_them_e": 0.22, "B3LYP-D4_bonds_to_the_centre_Å": {"sulfuryl O of SO₄": [2.031], "H₂O": [2.04, 2.05, 2.053]}, "ωB97M-V_chemical_potential_less_that_with_no_outer_waters_kJ_per_mol": -39.8}], "the_first_cluster's_B3LYP-D4_atoms_Å": "Pt 0.000 0.000 0.000; O 1.462 -1.213 0.717; S 2.747 -0.627 1.359; O 2.365 0.225 2.488; O 3.537 -1.789 1.767; O 3.425 0.159 0.298; O 1.312 1.198 -1.004; O -1.538 1.158 -0.712; O -1.300 -1.154 1.088; H -2.416 0.791 -0.377; H -2.256 -0.938 0.865; H 1.272 0.997 -2.006; H -1.588 1.190 -1.713; H -1.097 -2.122 0.943; H 2.222 0.969 -0.683; O 4.200 -3.733 -0.102; H 3.946 -3.113 0.618; H 3.476 -4.376 -0.144; O -0.240 -0.060 3.551; H -0.682 -0.553 2.834; H 0.678 0.050 3.223; O -4.180 1.310 2.666; H -4.770 2.071 2.554; H -3.291 1.697 2.895; O -1.669 1.257 -3.365; H -1.949 2.121 -3.710; H -2.293 0.616 -3.744; O -5.715 -1.115 -0.843; H -5.753 -0.899 -1.789; H -5.728 -2.086 -0.815; O 1.051 0.605 -3.500; H 0.099 0.822 -3.604; H 1.078 -0.377 -3.379; O -1.711 2.276 3.220; H -1.416 2.707 2.385; H -1.131 1.486 3.333; O 1.246 -2.033 -2.773; H 0.694 -1.973 -1.976; H 2.175 -1.930 -2.438; O -0.128 -3.507 0.784; H -0.196 -3.938 -0.083; H 0.683 -2.959 0.733; O -3.555 -0.037 0.429; H -4.334 -0.431 -0.036; H -3.887 0.462 1.225; O 3.810 -1.651 -1.921; H 4.011 -2.457 -1.390; H 3.744 -0.944 -1.246; O -1.011 3.488 0.801; H -1.232 2.769 0.173; H -1.631 4.203 0.594"}], "run_times": ["a search by a learned potential (OrbMol-v2, with a cheap continuum), with single points and forces by B3LYP-D4 in C-PCM water in PySCF, 3 runs (18 to 19 atoms): 167 to 206 s each on 16 vCPUs (AMD EPYC).", "relaxation of the likeliest forms by B3LYP-D4 in C-PCM water, in PySCF, 5 runs (12 to 19 atoms): 87 to 1,081 s each on 8 vCPUs (AMD EPYC, Intel Xeon).", "a search by a learned potential (OrbMol-v2, with a cheap continuum), with single points by B3LYP-D4 in C-PCM water in PySCF (3 atoms): 18 s on 8 vCPUs (AMD EPYC).", "relaxation of the likeliest forms by B3LYP-D4 in C-PCM water, in PySCF (3 atoms): 17 s on 4 vCPUs (AMD EPYC).", "vibrations by B3LYP-D4 in C-PCM water, in PySCF (3 atoms): 5 s on 4 vCPUs (AMD EPYC).", "def2-TZVPD single points in PySCF, in four functionals in SMD water, and in ωB97M-V also in C-PCM and a vacuum, 10 runs (3 to 16 atoms): 11 to 641 s each on 4 vCPUs (AMD EPYC, Intel Xeon).", "vibrations by B3LYP-D4 in C-PCM water, in PySCF, 3 runs (12 to 16 atoms): 123 to 276 s each on 16 vCPUs (AMD EPYC).", "a search of outer waters by a learned potential (OrbMol-v2, with a cheap continuum), 2 runs (51 to 52 atoms): 1,043 to 1,176 s each on 32 vCPUs (AMD EPYC).", "relaxation with outer waters by B3LYP-D4 in C-PCM water, in PySCF, 2 runs (51 to 52 atoms): 1,109 to 1,342 s each on 16 vCPUs (AMD EPYC, Intel Xeon).", "vibrations with outer waters by B3LYP-D4 in C-PCM water, in PySCF, 4 runs (51 to 52 atoms): 1,459 to 2,027 s each on 32 vCPUs (AMD EPYC).", "def2-TZVPD single points in PySCF, in three functionals in SMD water, 2 runs (51 to 52 atoms): 1,329 to 1,513 s each on 16 vCPUs (AMD EPYC).", "a search by a learned potential (OrbMol-v2, with a cheap continuum), with single points by B3LYP-D4 in C-PCM water in PySCF (18 atoms): 130 s on 16 vCPUs (AMD EPYC)."]}